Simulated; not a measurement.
{"material": "amorphous Si₀.₉Ca₀.₁O₁.₉ on 4H-SiC", "family": "amorphous insulators on GaN and silicon carbide", "design": {"channel": "4H-SiC", "host": "Si", "guest": "Ca", "share": 0.1, "nitrogen": 0}, "what": "one periodic stack of amorphous Si₀.₉Ca₀.₁O₁.₉ and 4H-SiC(0001), with two interfaces", "formula": "Ca4C120H24O84Si154", "method": "Quenched from the melt with the learned potential PET-MAD, and partly relaxed in r²SCAN with the channel's inner planes held. The barriers use this stack's line-up, HSE06 edges for the channel, and dielectric-dependent PBE0 edges for the vibrating glass. The channel is two mirrored halves, whose backs are capped with hydrogen and face each other across a gap.", "check_against_measurements": {"summary": "Barriers for holes were compared with 18 photoemission values from three groups, mostly of simple oxides on GaN. A change of insulator within one group's values was 0.63 eV off, against 1.03 eV for predicting no change, but among the metal oxides alone it was hardly better than predicting no change. Barriers for electrons failed the same check (1.6 eV off, no better than no change), and oxynitrides, the interface's own dipole and the other properties are unchecked.", "properties": {"barrier for holes": {"bar": "missed, with an error in a change of 0.63 eV, where 0.5 was allowed and predicting no change gives 1.03", "least_change_taken_as_resolved": "0.65 eV"}}, "failed": {"barrier for electrons": "an error in a change of 1.63 eV, against a bar of 0.50 and 1.60 for predicting no change"}}, "known_limit": "Against 12 measured cases on GaN and SiC, ten of this method's conduction edges were within about 0.8 eV, as often high as low. MgO's was about 3 eV too low, and that of an oxide of Al and Ti 1.5 eV too high. So a change in the barrier for electrons between insulators was no better than predicting none.", "caveats": ["By our own rule, a cell is partly crystallised if its cations' strongest Bragg peak is over half a perfect crystal's. Glassy ones have 0.15 to 0.4 of it, and some lie between.", "The hybrid's gaps of these glasses can miss those of real films by about 2 eV either way. Silica's is 9.9 eV against a measured 8.9 (Afanas'ev and Stesmans, 2000), and MgO's barriers on GaN are 2.3 eV for holes and 0.1 for electrons, against a measured 1.2 and 2.8 (Supardan and colleagues, 2019)."], "against_photoemission": "This very pair wasn't compared. In the check's SiO₂ on 4H-SiC, the insulator's conduction edge over the channel's valence edge is 0.13 eV above one group's measured value, and the barrier for holes is 0.88 eV above one group's measured value. This design may miss by another amount.", "quench_ps": 13.8, "partly_crystallised": false, "strongest_bragg_peak_of_the_cations": 0.246, "barriers_ev": {"electrons": 1.93, "holes": 3.594}, "r2scan_gap_at_one_k_point_ev": 1.385, "largest_force_left_ev_angstrom": 0.112, "structure_from_learned_potential": {"lattice_angstrom": [[9.228, 5.328, 0.0], [-9.228, 5.328, 0.0], [0.0, 0.0, 47.073]], "sites_fractional": [["Si", 0.001, 0.5021, 0.5825], ["Si", 0.1663, 0.8342, 0.5806], ["Si", 0.9971, 0.9973, 0.5806], ["Si", 0.1672, 0.3351, 0.5809], ["Si", 0.333, 0.6653, 0.5815], ["Si", 0.3263, 0.1626, 0.5825], ["Si", 0.4966, 0.5001, 0.5798], ["Si", 0.6644, 0.8324, 0.5823], ["Si", 0.5019, 0.0061, 0.582], ["Si", 0.6682, 0.3364, 0.5828], ["Si", 0.8267, 0.6625, 0.5821], ["Si", 0.841, 0.1672, 0.5839], ["C", 0.1676, 0.6676, 0.5691], ["C", 0.3337, 0.0014, 0.5682], ["C", 0.1639, 0.1668, 0.5682], ["C", 0.3318, 0.5008, 0.5668], ["C", 0.4986, 0.8353, 0.5696], ["C", 0.4973, 0.3305, 0.5698], ["C", 0.6643, 0.6669, 0.5682], ["C", 0.8311, 0.9982, 0.5689], ["C", 0.6722, 0.1704, 0.5702], ["C", 0.8336, 0.5003, 0.5688], ["C", 0.9961, 0.8291, 0.5684], ["C", 0.0008, 0.3353, 0.5691], ["Si", 0.1668, 0.6667, 0.5286], ["Si", 0.3336, 0.0005, 0.5284], ["Si", 0.1664, 0.1669, 0.5284], ["Si", 0.3329, 0.5002, 0.5277], ["Si", 0.4996, 0.8337, 0.5289], ["Si", 0.4993, 0.3322, 0.5289], ["Si", 0.6666, 0.6671, 0.5284], ["Si", 0.8327, 0.9998, 0.5288], ["Si", 0.6683, 0.1677, 0.5293], ["Si", 0.8335, 0.5, 0.5287], ["Si", 0.9988, 0.8321, 0.5284], ["Si", 0.9996, 0.3335, 0.5288], ["C", 0.1667, 0.5, 0.5154], ["C", 0.3333, 0.8333, 0.5154], ["C", 0.1667, 1.0, 0.5154], ["C", 0.3333, 0.3333, 0.5154], ["C", 0.5, 0.6667, 0.5154], ["C", 0.5, 0.1667, 0.5154], ["C", 0.6667, 0.5, 0.5154], ["C", 0.8333, 0.8333, 0.5154], ["C", 0.6667, 1.0, 0.5154], ["C", 0.8333, 0.3333, 0.5154], ["C", 0.0, 0.6667, 0.5154], ["C", 0.0, 0.1667, 0.5154], ["Si", 0.1667, 0.5, 0.4752], ["Si", 0.3333, 0.8333, 0.4752], ["Si", 0.1667, 1.0, 0.4752], ["Si", 0.3333, 0.3333, 0.4752], ["Si", 0.5, 0.6667, 0.4752], ["Si", 0.5, 0.1667, 0.4752], ["Si", 0.6667, 0.5, 0.4752], ["Si", 0.8333, 0.8333, 0.4752], ["Si", 0.6667, 1.0, 0.4752], ["Si", 0.8333, 0.3333, 0.4752], ["Si", 0.0, 0.6667, 0.4752], ["Si", 0.0, 0.1667, 0.4752], ["C", 0.1667, 0.6667, 0.4618], ["C", 0.3333, 0.0, 0.4618], ["C", 0.1667, 0.1667, 0.4618], ["C", 0.3333, 0.5, 0.4618], ["C", 0.5, 0.8333, 0.4618], ["C", 0.5, 0.3333, 0.4618], ["C", 0.6667, 0.6667, 0.4618], ["C", 0.8333, 0.0, 0.4618], ["C", 0.6667, 0.1667, 0.4618], ["C", 0.8333, 0.5, 0.4618], ["C", 0.0, 0.8333, 0.4618], ["C", 0.0, 0.3333, 0.4618], ["Si", 0.1667, 0.6667, 0.4217], ["Si", 0.3333, 0.0, 0.4217], ["Si", 0.1667, 0.1667, 0.4217], ["Si", 0.3333, 0.5, 0.4217], ["Si", 0.5, 0.8333, 0.4217], ["Si", 0.5, 0.3333, 0.4217], ["Si", 0.6667, 0.6667, 0.4217], ["Si", 0.8333, 0.0, 0.4217], ["Si", 0.6667, 0.1667, 0.4217], ["Si", 0.8333, 0.5, 0.4217], ["Si", 0.0, 0.8333, 0.4217], ["Si", 0.0, 0.3333, 0.4217], ["C", 1.0, 0.5, 0.4084], ["C", 0.1667, 0.8333, 0.4084], ["C", 0.0, 0.0, 0.4084], ["C", 0.1667, 0.3333, 0.4084], ["C", 0.3333, 0.6667, 0.4084], ["C", 0.3333, 0.1667, 0.4084], ["C", 0.5, 0.5, 0.4084], ["C", 0.6667, 0.8333, 0.4084], ["C", 0.5, 1.0, 0.4084], ["C", 0.6667, 0.3333, 0.4084], ["C", 0.8333, 0.6667, 0.4084], ["C", 0.8333, 0.1667, 0.4084], ["Si", 1.0, 0.5, 0.3682], ["Si", 0.1667, 0.8333, 0.3682], ["Si", 0.0, 0.0, 0.3682], ["Si", 0.1667, 0.3333, 0.3682], ["Si", 0.3333, 0.6667, 0.3682], ["Si", 0.3333, 0.1667, 0.3682], ["Si", 0.5, 0.5, 0.3682], ["Si", 0.6667, 0.8333, 0.3682], ["Si", 0.5, 1.0, 0.3682], ["Si", 0.6667, 0.3333, 0.3682], ["Si", 0.8333, 0.6667, 0.3682], ["Si", 0.8333, 0.1667, 0.3682], ["C", 0.1667, 0.6667, 0.3548], ["C", 0.3333, 0.0, 0.3548], ["C", 0.1667, 0.1667, 0.3548], ["C", 0.3333, 0.5, 0.3548], ["C", 0.5, 0.8333, 0.3548], ["C", 0.5, 0.3333, 0.3548], ["C", 0.6667, 0.6667, 0.3548], ["C", 0.8333, 0.0, 0.3548], ["C", 0.6667, 0.1667, 0.3548], ["C", 0.8333, 0.5, 0.3548], ["C", 0.0, 0.8333, 0.3548], ["C", 0.0, 0.3333, 0.3548], ["H", 0.1667, 0.6667, 0.3321], ["H", 0.3333, 0.0, 0.3321], ["H", 0.1667, 0.1667, 0.3321], ["H", 0.3333, 0.5, 0.3321], ["H", 0.5, 0.8333, 0.3321], ["H", 0.5, 0.3333, 0.3321], ["H", 0.6667, 0.6667, 0.3321], ["H", 0.8333, 0.0, 0.3321], ["H", 0.6667, 0.1667, 0.3321], ["H", 0.8333, 0.5, 0.3321], ["H", 0.0, 0.8333, 0.3321], ["H", 0.0, 0.3333, 0.3321], ["Si", 0.9994, 0.5042, 0.9978], ["Si", 0.1684, 0.8377, 0.998], ["Si", 0.9924, 0.9918, 0.9989], ["Si", 0.1659, 0.3352, 0.0066], ["Si", 0.3303, 0.6717, 0.9989], ["Si", 0.3383, 0.1745, 0.9987], ["Si", 0.5056, 0.508, 0.0004], ["Si", 0.6662, 0.8356, 0.0012], ["Si", 0.5019, 0.0041, 0.0001], ["Si", 0.665, 0.3366, 0.9982], ["Si", 0.8365, 0.675, 0.9997], ["Si", 0.8358, 0.1657, 0.9978], ["C", 0.1661, 0.669, 0.0131], ["C", 0.3357, 0.0066, 0.0126], ["C", 0.1648, 0.1655, 0.0112], ["C", 0.3339, 0.5035, 0.0127], ["C", 0.4984, 0.8347, 0.0133], ["C", 0.5011, 0.3384, 0.0135], ["C", 0.6685, 0.6708, 0.0145], ["C", 0.8334, 0.0025, 0.0138], ["C", 0.6714, 0.1717, 0.0121], ["C", 0.8314, 0.5029, 0.0121], ["C", 0.0027, 0.836, 0.0142], ["C", 0.9988, 0.3346, 0.0126], ["Si", 0.1663, 0.6676, 0.0528], ["Si", 0.3337, 0.0011, 0.0528], ["Si", 0.1661, 0.165, 0.0534], ["Si", 0.3338, 0.5014, 0.0539], ["Si", 0.4992, 0.8337, 0.0533], ["Si", 0.5011, 0.3342, 0.0533], ["Si", 0.6677, 0.6673, 0.0538], ["Si", 0.8331, 0.0003, 0.0534], ["Si", 0.6678, 0.1677, 0.0527], ["Si", 0.8329, 0.5009, 0.0525], ["Si", 0.0003, 0.8332, 0.0534], ["Si", 0.9989, 0.3335, 0.0536], ["C", 0.1667, 0.5, 0.0667], ["C", 0.3333, 0.8333, 0.0667], ["C", 0.1667, 1.0, 0.0667], ["C", 0.3333, 0.3333, 0.0667], ["C", 0.5, 0.6667, 0.0667], ["C", 0.5, 0.1667, 0.0667], ["C", 0.6667, 0.5, 0.0667], ["C", 0.8333, 0.8333, 0.0667], ["C", 0.6667, 1.0, 0.0667], ["C", 0.8333, 0.3333, 0.0667], ["C", 0.0, 0.6667, 0.0667], ["C", 0.0, 0.1667, 0.0667], ["Si", 0.1667, 0.5, 0.107], ["Si", 0.3333, 0.8333, 0.107], ["Si", 0.1667, 1.0, 0.107], ["Si", 0.3333, 0.3333, 0.107], ["Si", 0.5, 0.6667, 0.107], ["Si", 0.5, 0.1667, 0.107], ["Si", 0.6667, 0.5, 0.107], ["Si", 0.8333, 0.8333, 0.107], ["Si", 0.6667, 1.0, 0.107], ["Si", 0.8333, 0.3333, 0.107], ["Si", 0.0, 0.6667, 0.107], ["Si", 0.0, 0.1667, 0.107], ["C", 0.1667, 0.6667, 0.1204], ["C", 0.3333, 0.0, 0.1204], ["C", 0.1667, 0.1667, 0.1204], ["C", 0.3333, 0.5, 0.1204], ["C", 0.5, 0.8333, 0.1204], ["C", 0.5, 0.3333, 0.1204], ["C", 0.6667, 0.6667, 0.1204], ["C", 0.8333, 0.0, 0.1204], ["C", 0.6667, 0.1667, 0.1204], ["C", 0.8333, 0.5, 0.1204], ["C", 0.0, 0.8333, 0.1204], ["C", 0.0, 0.3333, 0.1204], ["Si", 0.1667, 0.6667, 0.1605], ["Si", 0.3333, 0.0, 0.1605], ["Si", 0.1667, 0.1667, 0.1605], ["Si", 0.3333, 0.5, 0.1605], ["Si", 0.5, 0.8333, 0.1605], ["Si", 0.5, 0.3333, 0.1605], ["Si", 0.6667, 0.6667, 0.1605], ["Si", 0.8333, 0.0, 0.1605], ["Si", 0.6667, 0.1667, 0.1605], ["Si", 0.8333, 0.5, 0.1605], ["Si", 0.0, 0.8333, 0.1605], ["Si", 0.0, 0.3333, 0.1605], ["C", 1.0, 0.5, 0.1737], ["C", 0.1667, 0.8333, 0.1737], ["C", 0.0, 0.0, 0.1737], ["C", 0.1667, 0.3333, 0.1737], ["C", 0.3333, 0.6667, 0.1737], ["C", 0.3333, 0.1667, 0.1737], ["C", 0.5, 0.5, 0.1737], ["C", 0.6667, 0.8333, 0.1737], ["C", 0.5, 1.0, 0.1737], ["C", 0.6667, 0.3333, 0.1737], ["C", 0.8333, 0.6667, 0.1737], ["C", 0.8333, 0.1667, 0.1737], ["Si", 1.0, 0.5, 0.214], ["Si", 0.1667, 0.8333, 0.214], ["Si", 0.0, 0.0, 0.214], ["Si", 0.1667, 0.3333, 0.214], ["Si", 0.3333, 0.6667, 0.214], ["Si", 0.3333, 0.1667, 0.214], ["Si", 0.5, 0.5, 0.214], ["Si", 0.6667, 0.8333, 0.214], ["Si", 0.5, 1.0, 0.214], ["Si", 0.6667, 0.3333, 0.214], ["Si", 0.8333, 0.6667, 0.214], ["Si", 0.8333, 0.1667, 0.214], ["C", 0.1667, 0.6667, 0.2273], ["C", 0.3333, 0.0, 0.2273], ["C", 0.1667, 0.1667, 0.2273], ["C", 0.3333, 0.5, 0.2273], ["C", 0.5, 0.8333, 0.2273], ["C", 0.5, 0.3333, 0.2273], ["C", 0.6667, 0.6667, 0.2273], ["C", 0.8333, 0.0, 0.2273], ["C", 0.6667, 0.1667, 0.2273], ["C", 0.8333, 0.5, 0.2273], ["C", 0.0, 0.8333, 0.2273], ["C", 0.0, 0.3333, 0.2273], ["H", 0.1667, 0.6667, 0.2501], ["H", 0.3333, 0.0, 0.2501], ["H", 0.1667, 0.1667, 0.2501], ["H", 0.3333, 0.5, 0.2501], ["H", 0.5, 0.8333, 0.2501], ["H", 0.5, 0.3333, 0.2501], ["H", 0.6667, 0.6667, 0.2501], ["H", 0.8333, 0.0, 0.2501], ["H", 0.6667, 0.1667, 0.2501], ["H", 0.8333, 0.5, 0.2501], ["H", 0.0, 0.8333, 0.2501], ["H", 0.0, 0.3333, 0.2501], ["Si", 0.6522, 0.8516, 0.6506], ["O", 0.5969, 0.4685, 0.6596], ["O", 0.4281, 0.8549, 0.9203], ["O", 0.3506, 0.4214, 0.8164], ["Si", 0.4246, 0.1148, 0.6992], ["O", 0.7011, 0.2388, 0.7428], ["O", 0.2736, 0.0117, 0.7809], ["O", 0.8533, 0.1641, 0.9634], ["O", 0.8371, 0.9663, 0.9236], ["O", 0.4591, 0.2659, 0.8062], ["O", 0.8053, 0.5175, 0.8233], ["Si", 0.146, 0.9871, 0.6296], ["O", 0.1022, 0.1121, 0.8302], ["O", 0.1883, 0.6208, 0.9159], ["Si", 0.5166, 0.0176, 0.9321], ["O", 0.9427, 0.246, 0.9093], ["Ca", 0.0485, 0.0289, 0.6966], ["O", 0.1892, 0.3565, 0.6158], ["Si", 0.3334, 0.4957, 0.6282], ["O", 0.6775, 0.0896, 0.9197], ["O", 0.1669, 0.8516, 0.6154], ["O", 0.7052, 0.7467, 0.7392], ["O", 0.0286, 0.545, 0.795], ["Ca", 0.1322, 0.3861, 0.6933], ["O", 0.9319, 0.9906, 0.7581], ["Si", 0.5466, 0.5626, 0.9328], ["O", 0.1346, 0.5961, 0.67], ["O", 0.0362, 0.1829, 0.6683], ["O", 0.7083, 0.7014, 0.817], ["O", 0.5154, 0.4021, 0.9221], ["Si", 0.5214, 0.5455, 0.6758], ["O", 0.4764, 0.516, 0.7652], ["Si", 0.6825, 0.8376, 0.818], ["O", 0.804, 0.9806, 0.6607], ["O", 0.3518, 0.2051, 0.9643], ["Si", 0.6145, 0.323, 0.7347], ["O", 0.2706, 0.0844, 0.7078], ["O", 0.861, 0.53, 0.6589], ["O", 0.7053, 0.9941, 0.7363], ["Si", 0.3601, 0.1845, 0.7791], ["O", 0.8405, 0.7095, 0.8641], ["O", 0.497, 0.5258, 0.7098], ["O", 0.2604, 0.7599, 0.7708], ["Si", 0.8068, 0.8368, 0.9478], ["O", 0.2206, 0.4854, 0.7711], ["O", 0.1186, 0.9506, 0.8705], ["Si", 0.3814, 0.7727, 0.8367], ["O", 0.4642, 0.2464, 0.7524], ["O", 0.0543, 0.6936, 0.8876], ["O", 0.433, 0.0691, 0.6657], ["Si", 0.3269, 0.43, 0.783], ["O", 0.8207, 0.9849, 0.8275], ["Ca", 0.0129, 0.6674, 0.9375], ["O", 0.3326, 0.6699, 0.9647], ["O", 0.6562, 0.8257, 0.6167], ["Si", 0.1728, 0.1144, 0.8615], ["O", 0.0535, 0.7524, 0.8314], ["Si", 0.0183, 0.781, 0.8642], ["Si", 0.9918, 0.4993, 0.6516], ["Si", 0.1964, 0.6067, 0.7879], ["O", 0.5098, 0.526, 0.9665], ["O", 0.8725, 0.1649, 0.6174], ["O", 0.064, 0.2396, 0.7329], ["O", 0.507, 0.0279, 0.6163], ["Si", 0.3464, 0.687, 0.9304], ["O", 0.1663, 0.4511, 0.8803], ["Si", 0.0463, 0.2845, 0.8821], ["O", 0.7953, 0.6391, 0.6166], ["O", 0.9876, 0.2035, 0.7927], ["O", 0.2993, 0.7315, 0.866], ["O", 0.4764, 0.5017, 0.6143], ["Si", 0.4928, 0.2693, 0.9428], ["O", 0.559, 0.2821, 0.7022], ["Si", 0.7526, 0.8985, 0.7557], ["O", 0.6371, 0.3263, 0.9636], ["Si", 0.8318, 0.1131, 0.9298], ["O", 0.5475, 0.8081, 0.8375], ["O", 0.674, 0.8349, 0.9669], ["O", 0.2381, 0.2446, 0.7736], ["O", 0.8387, 0.6998, 0.9654], ["O", 0.6209, 0.7135, 0.6691], ["Si", 0.9663, 0.1388, 0.8258], ["O", 0.0102, 0.5154, 0.6169], ["Ca", 0.256, 0.8208, 0.6605], ["O", 0.2917, 0.1333, 0.6169], ["Si", 0.1479, 0.5989, 0.8804], ["O", 0.9609, 0.237, 0.8508], ["O", 0.5121, 0.0051, 0.7711], ["O", 0.9649, 0.9658, 0.9652], ["Si", 0.3552, 0.9178, 0.7862], ["O", 0.4831, 0.0164, 0.7162], ["Si", 0.0413, 0.1684, 0.7631], ["O", 0.0293, 0.519, 0.8517], ["O", 0.6734, 0.3567, 0.6176], ["Si", 0.5568, 0.0495, 0.6495], ["Si", 0.7282, 0.499, 0.6383], ["O", 0.3313, 0.6413, 0.6168], ["O", 0.9535, 0.342, 0.6611], ["Si", 0.7333, 0.6011, 0.8397], ["Si", 0.8843, 0.1634, 0.6534], ["O", 0.0086, 0.9886, 0.6149], ["O", 0.7062, 0.6954, 0.9251], ["O", 0.9906, 0.4935, 0.9646], ["O", 0.7167, 0.1553, 0.6586], ["O", 0.3444, 0.2209, 0.8561], ["O", 0.69, 0.4955, 0.7396], ["O", 0.2969, 0.6362, 0.8151], ["O", 0.1226, 0.9387, 0.6614], ["O", 0.4296, 0.6026, 0.9198], ["O", 0.3559, 0.4887, 0.6625], ["O", 0.5164, 0.8809, 0.6569], ["Si", 0.9781, 0.5766, 0.8258], ["Si", 0.5925, 0.5742, 0.7393], ["O", 0.6607, 0.8612, 0.7844], ["O", 0.123, 0.1867, 0.8851], ["O", 0.5741, 0.4725, 0.8489], ["O", 0.3793, 0.9061, 0.8196], ["Si", 0.4332, 0.3466, 0.8336], ["Si", 0.6, 0.0608, 0.7417], ["O", 0.5112, 0.0073, 0.9662], ["O", 0.4644, 0.1325, 0.9231], ["O", 0.1703, 0.8395, 0.9645]]}, "structure_after_r2scan": {"lattice_angstrom": [[9.228, 5.328, 0.0], [-9.228, 5.328, 0.0], [0.0, 0.0, 47.073]], "sites_fractional": [["Si", 0.0004, 0.5002, 0.5828], ["Si", 0.1656, 0.8328, 0.5803], ["Si", 0.9977, 0.9963, 0.5811], ["Si", 0.1671, 0.3337, 0.5813], ["Si", 0.3328, 0.6643, 0.5816], ["Si", 0.3268, 0.1613, 0.5827], ["Si", 0.497, 0.4993, 0.5801], ["Si", 0.665, 0.831, 0.5823], ["Si", 0.5012, 0.0034, 0.5824], ["Si", 0.6679, 0.3345, 0.5829], ["Si", 0.8265, 0.6607, 0.5823], ["Si", 0.8408, 0.1658, 0.5842], ["C", 0.167, 0.6661, 0.5693], ["C", 0.3341, 0.0001, 0.5683], ["C", 0.1642, 0.1659, 0.5685], ["C", 0.3318, 0.4997, 0.5671], ["C", 0.4989, 0.8339, 0.5698], ["C", 0.4975, 0.3298, 0.57], ["C", 0.6646, 0.6657, 0.5684], ["C", 0.8316, 0.9973, 0.5692], ["C", 0.6712, 0.1681, 0.5706], ["C", 0.8336, 0.4989, 0.569], ["C", 0.9956, 0.8281, 0.5685], ["C", 0.0006, 0.3341, 0.5694], ["Si", 0.1667, 0.6663, 0.5287], ["Si", 0.3338, 0.0004, 0.5285], ["Si", 0.1663, 0.1667, 0.5286], ["Si", 0.3328, 0.5, 0.5279], ["Si", 0.4996, 0.8333, 0.529], ["Si", 0.4992, 0.332, 0.529], ["Si", 0.6666, 0.6669, 0.5284], ["Si", 0.8329, 0.9996, 0.5289], ["Si", 0.6682, 0.1673, 0.5294], ["Si", 0.8336, 0.4997, 0.5288], ["Si", 0.9984, 0.8317, 0.5285], ["Si", 0.9997, 0.3332, 0.529], ["C", 0.1667, 0.5, 0.5154], ["C", 0.3333, 0.8333, 0.5154], ["C", 0.1667, 1.0, 0.5154], ["C", 0.3333, 0.3333, 0.5154], ["C", 0.5, 0.6667, 0.5154], ["C", 0.5, 0.1667, 0.5154], ["C", 0.6667, 0.5, 0.5154], ["C", 0.8333, 0.8333, 0.5154], ["C", 0.6667, 1.0, 0.5154], ["C", 0.8333, 0.3333, 0.5154], ["C", 0.0, 0.6667, 0.5154], ["C", 0.0, 0.1667, 0.5154], ["Si", 0.1667, 0.5, 0.4752], ["Si", 0.3333, 0.8333, 0.4752], ["Si", 0.1667, 1.0, 0.4752], ["Si", 0.3333, 0.3333, 0.4752], ["Si", 0.5, 0.6667, 0.4752], ["Si", 0.5, 0.1667, 0.4752], ["Si", 0.6667, 0.5, 0.4752], ["Si", 0.8333, 0.8333, 0.4752], ["Si", 0.6667, 1.0, 0.4752], ["Si", 0.8333, 0.3333, 0.4752], ["Si", 0.0, 0.6667, 0.4752], ["Si", 0.0, 0.1667, 0.4752], ["C", 0.1667, 0.6667, 0.4618], ["C", 0.3333, 0.0, 0.4618], ["C", 0.1667, 0.1667, 0.4618], ["C", 0.3333, 0.5, 0.4618], ["C", 0.5, 0.8333, 0.4618], ["C", 0.5, 0.3333, 0.4618], ["C", 0.6667, 0.6667, 0.4618], ["C", 0.8333, 0.0, 0.4618], ["C", 0.6667, 0.1667, 0.4618], ["C", 0.8333, 0.5, 0.4618], ["C", 0.0, 0.8333, 0.4618], ["C", 0.0, 0.3333, 0.4618], ["Si", 0.1667, 0.6667, 0.4217], ["Si", 0.3333, 0.0, 0.4217], ["Si", 0.1667, 0.1667, 0.4217], ["Si", 0.3333, 0.5, 0.4217], ["Si", 0.5, 0.8333, 0.4217], ["Si", 0.5, 0.3333, 0.4217], ["Si", 0.6667, 0.6667, 0.4217], ["Si", 0.8333, 0.0, 0.4217], ["Si", 0.6667, 0.1667, 0.4217], ["Si", 0.8333, 0.5, 0.4217], ["Si", 0.0, 0.8333, 0.4217], ["Si", 0.0, 0.3333, 0.4217], ["C", 1.0, 0.5, 0.4084], ["C", 0.1667, 0.8333, 0.4084], ["C", 0.0, 0.0, 0.4084], ["C", 0.1667, 0.3333, 0.4084], ["C", 0.3333, 0.6667, 0.4084], ["C", 0.3333, 0.1667, 0.4084], ["C", 0.5, 0.5, 0.4084], ["C", 0.6667, 0.8333, 0.4084], ["C", 0.5, 1.0, 0.4084], ["C", 0.6667, 0.3333, 0.4084], ["C", 0.8333, 0.6667, 0.4084], ["C", 0.8333, 0.1667, 0.4084], ["Si", 1.0, 0.5, 0.3682], ["Si", 0.1667, 0.8333, 0.3682], ["Si", 0.0, 0.0, 0.3682], ["Si", 0.1667, 0.3333, 0.3682], ["Si", 0.3333, 0.6667, 0.3682], ["Si", 0.3333, 0.1667, 0.3682], ["Si", 0.5, 0.5, 0.3682], ["Si", 0.6667, 0.8333, 0.3682], ["Si", 0.5, 1.0, 0.3682], ["Si", 0.6667, 0.3333, 0.3682], ["Si", 0.8333, 0.6667, 0.3682], ["Si", 0.8333, 0.1667, 0.3682], ["C", 0.1667, 0.6667, 0.3548], ["C", 0.3333, 0.0, 0.3548], ["C", 0.1667, 0.1667, 0.3548], ["C", 0.3333, 0.5, 0.3548], ["C", 0.5, 0.8333, 0.3548], ["C", 0.5, 0.3333, 0.3548], ["C", 0.6667, 0.6667, 0.3548], ["C", 0.8333, 0.0, 0.3548], ["C", 0.6667, 0.1667, 0.3548], ["C", 0.8333, 0.5, 0.3548], ["C", 0.0, 0.8333, 0.3548], ["C", 0.0, 0.3333, 0.3548], ["H", 0.1667, 0.6667, 0.3321], ["H", 0.3333, 0.0, 0.3321], ["H", 0.1667, 0.1667, 0.3321], ["H", 0.3333, 0.5, 0.3321], ["H", 0.5, 0.8333, 0.3321], ["H", 0.5, 0.3333, 0.3321], ["H", 0.6667, 0.6667, 0.3321], ["H", 0.8333, 0.0, 0.3321], ["H", 0.6667, 0.1667, 0.3321], ["H", 0.8333, 0.5, 0.3321], ["H", 0.0, 0.8333, 0.3321], ["H", 0.0, 0.3333, 0.3321], ["Si", 0.9989, 0.5017, 0.9983], ["Si", 0.1675, 0.8346, 0.9984], ["Si", 0.9921, 0.9899, 0.9995], ["Si", 0.1657, 0.3335, 0.0063], ["Si", 0.33, 0.6689, 0.9995], ["Si", 0.3374, 0.1717, 0.9991], ["Si", 0.505, 0.5053, 0.0009], ["Si", 0.6658, 0.8332, 0.0015], ["Si", 0.5012, 0.0012, 0.0005], ["Si", 0.664, 0.3335, 0.9988], ["Si", 0.8361, 0.6723, 0.0003], ["Si", 0.8354, 0.1634, 0.9982], ["C", 0.1658, 0.6667, 0.0133], ["C", 0.3351, 0.004, 0.0126], ["C", 0.1643, 0.1637, 0.0113], ["C", 0.3338, 0.5016, 0.0129], ["C", 0.4981, 0.8327, 0.0134], ["C", 0.5005, 0.3362, 0.0137], ["C", 0.6681, 0.6686, 0.0146], ["C", 0.8328, 0.0005, 0.014], ["C", 0.6706, 0.1692, 0.0122], ["C", 0.8308, 0.5004, 0.0122], ["C", 0.0027, 0.8339, 0.0144], ["C", 0.9985, 0.3326, 0.0127], ["Si", 0.1662, 0.6671, 0.0529], ["Si", 0.3336, 0.0006, 0.0528], ["Si", 0.1658, 0.1649, 0.0535], ["Si", 0.3335, 0.5008, 0.0539], ["Si", 0.4992, 0.8332, 0.0533], ["Si", 0.5009, 0.3338, 0.0533], ["Si", 0.6676, 0.6668, 0.0538], ["Si", 0.8329, 0.9998, 0.0534], ["Si", 0.6678, 0.1672, 0.0527], ["Si", 0.8327, 0.5005, 0.0526], ["Si", 0.0002, 0.8329, 0.0534], ["Si", 0.999, 0.3332, 0.0536], ["C", 0.1667, 0.5, 0.0667], ["C", 0.3333, 0.8333, 0.0667], ["C", 0.1667, 1.0, 0.0667], ["C", 0.3333, 0.3333, 0.0667], ["C", 0.5, 0.6667, 0.0667], ["C", 0.5, 0.1667, 0.0667], ["C", 0.6667, 0.5, 0.0667], ["C", 0.8333, 0.8333, 0.0667], ["C", 0.6667, 1.0, 0.0667], ["C", 0.8333, 0.3333, 0.0667], ["C", 0.0, 0.6667, 0.0667], ["C", 0.0, 0.1667, 0.0667], ["Si", 0.1667, 0.5, 0.107], ["Si", 0.3333, 0.8333, 0.107], ["Si", 0.1667, 1.0, 0.107], ["Si", 0.3333, 0.3333, 0.107], ["Si", 0.5, 0.6667, 0.107], ["Si", 0.5, 0.1667, 0.107], ["Si", 0.6667, 0.5, 0.107], ["Si", 0.8333, 0.8333, 0.107], ["Si", 0.6667, 1.0, 0.107], ["Si", 0.8333, 0.3333, 0.107], ["Si", 0.0, 0.6667, 0.107], ["Si", 0.0, 0.1667, 0.107], ["C", 0.1667, 0.6667, 0.1204], ["C", 0.3333, 0.0, 0.1204], ["C", 0.1667, 0.1667, 0.1204], ["C", 0.3333, 0.5, 0.1204], ["C", 0.5, 0.8333, 0.1204], ["C", 0.5, 0.3333, 0.1204], ["C", 0.6667, 0.6667, 0.1204], ["C", 0.8333, 0.0, 0.1204], ["C", 0.6667, 0.1667, 0.1204], ["C", 0.8333, 0.5, 0.1204], ["C", 0.0, 0.8333, 0.1204], ["C", 0.0, 0.3333, 0.1204], ["Si", 0.1667, 0.6667, 0.1605], ["Si", 0.3333, 0.0, 0.1605], ["Si", 0.1667, 0.1667, 0.1605], ["Si", 0.3333, 0.5, 0.1605], ["Si", 0.5, 0.8333, 0.1605], ["Si", 0.5, 0.3333, 0.1605], ["Si", 0.6667, 0.6667, 0.1605], ["Si", 0.8333, 0.0, 0.1605], ["Si", 0.6667, 0.1667, 0.1605], ["Si", 0.8333, 0.5, 0.1605], ["Si", 0.0, 0.8333, 0.1605], ["Si", 0.0, 0.3333, 0.1605], ["C", 1.0, 0.5, 0.1737], ["C", 0.1667, 0.8333, 0.1737], ["C", 0.0, 0.0, 0.1737], ["C", 0.1667, 0.3333, 0.1737], ["C", 0.3333, 0.6667, 0.1737], ["C", 0.3333, 0.1667, 0.1737], ["C", 0.5, 0.5, 0.1737], ["C", 0.6667, 0.8333, 0.1737], ["C", 0.5, 1.0, 0.1737], ["C", 0.6667, 0.3333, 0.1737], ["C", 0.8333, 0.6667, 0.1737], ["C", 0.8333, 0.1667, 0.1737], ["Si", 1.0, 0.5, 0.214], ["Si", 0.1667, 0.8333, 0.214], ["Si", 0.0, 0.0, 0.214], ["Si", 0.1667, 0.3333, 0.214], ["Si", 0.3333, 0.6667, 0.214], ["Si", 0.3333, 0.1667, 0.214], ["Si", 0.5, 0.5, 0.214], ["Si", 0.6667, 0.8333, 0.214], ["Si", 0.5, 1.0, 0.214], ["Si", 0.6667, 0.3333, 0.214], ["Si", 0.8333, 0.6667, 0.214], ["Si", 0.8333, 0.1667, 0.214], ["C", 0.1667, 0.6667, 0.2273], ["C", 0.3333, 0.0, 0.2273], ["C", 0.1667, 0.1667, 0.2273], ["C", 0.3333, 0.5, 0.2273], ["C", 0.5, 0.8333, 0.2273], ["C", 0.5, 0.3333, 0.2273], ["C", 0.6667, 0.6667, 0.2273], ["C", 0.8333, 0.0, 0.2273], ["C", 0.6667, 0.1667, 0.2273], ["C", 0.8333, 0.5, 0.2273], ["C", 0.0, 0.8333, 0.2273], ["C", 0.0, 0.3333, 0.2273], ["H", 0.1667, 0.6667, 0.2501], ["H", 0.3333, 0.0, 0.2501], ["H", 0.1667, 0.1667, 0.2501], ["H", 0.3333, 0.5, 0.2501], ["H", 0.5, 0.8333, 0.2501], ["H", 0.5, 0.3333, 0.2501], ["H", 0.6667, 0.6667, 0.2501], ["H", 0.8333, 0.0, 0.2501], ["H", 0.6667, 0.1667, 0.2501], ["H", 0.8333, 0.5, 0.2501], ["H", 0.0, 0.8333, 0.2501], ["H", 0.0, 0.3333, 0.2501], ["Si", 0.657, 0.8463, 0.6506], ["O", 0.5964, 0.4611, 0.6598], ["O", 0.4234, 0.8484, 0.9208], ["O", 0.3642, 0.409, 0.8165], ["Si", 0.4241, 0.0981, 0.7003], ["O", 0.7126, 0.2306, 0.7415], ["O", 0.2829, 0.9952, 0.7799], ["O", 0.8535, 0.1593, 0.9636], ["O", 0.8384, 0.9596, 0.924], ["O", 0.458, 0.2395, 0.8079], ["O", 0.8182, 0.5111, 0.8214], ["Si", 0.1488, 0.986, 0.6299], ["O", 0.1148, 0.1072, 0.8308], ["O", 0.1886, 0.6089, 0.9159], ["Si", 0.5152, 0.0113, 0.9325], ["O", 0.9433, 0.2358, 0.9094], ["Ca", 0.0568, 0.0258, 0.6969], ["O", 0.1906, 0.3555, 0.6164], ["Si", 0.3344, 0.4957, 0.6283], ["O", 0.6764, 0.0804, 0.9203], ["O", 0.165, 0.8485, 0.6151], ["O", 0.7134, 0.7351, 0.74], ["O", 0.0444, 0.5381, 0.7943], ["Ca", 0.1307, 0.381, 0.6939], ["O", 0.9404, 0.9789, 0.7585], ["Si", 0.547, 0.5569, 0.9332], ["O", 0.1328, 0.5906, 0.6705], ["O", 0.0378, 0.1801, 0.6689], ["O", 0.7054, 0.6831, 0.8167], ["O", 0.5149, 0.3961, 0.9226], ["Si", 0.5243, 0.5418, 0.6756], ["O", 0.4879, 0.503, 0.7652], ["Si", 0.6905, 0.826, 0.818], ["O", 0.8075, 0.9767, 0.661], ["O", 0.351, 0.1998, 0.9646], ["Si", 0.622, 0.3119, 0.7342], ["O", 0.2732, 0.0703, 0.7107], ["O", 0.8594, 0.524, 0.6594], ["O", 0.7142, 0.9834, 0.7365], ["Si", 0.3678, 0.1681, 0.7794], ["O", 0.8489, 0.6986, 0.8624], ["O", 0.5028, 0.5195, 0.7097], ["O", 0.2804, 0.7482, 0.7704], ["Si", 0.8072, 0.8308, 0.9486], ["O", 0.232, 0.4709, 0.7716], ["O", 0.1242, 0.9398, 0.8705], ["Si", 0.3909, 0.7614, 0.8369], ["O", 0.4805, 0.2394, 0.7543], ["O", 0.0598, 0.6825, 0.8868], ["O", 0.4308, 0.0531, 0.6668], ["Si", 0.3391, 0.416, 0.7831], ["O", 0.8343, 0.9682, 0.8277], ["Ca", 0.0142, 0.6622, 0.9375], ["O", 0.3305, 0.6641, 0.9651], ["O", 0.6585, 0.8224, 0.6168], ["Si", 0.1799, 0.1053, 0.8624], ["O", 0.0665, 0.7442, 0.8307], ["Si", 0.0266, 0.7709, 0.8631], ["Si", 0.9899, 0.493, 0.652], ["Si", 0.2121, 0.5959, 0.7878], ["O", 0.5102, 0.5214, 0.9669], ["O", 0.8725, 0.1636, 0.6178], ["O", 0.0752, 0.2286, 0.7332], ["O", 0.5021, 0.0166, 0.6171], ["Si", 0.3459, 0.6804, 0.931], ["O", 0.1677, 0.4376, 0.8807], ["Si", 0.0473, 0.271, 0.8825], ["O", 0.7953, 0.6354, 0.6169], ["O", 0.9967, 0.1913, 0.793], ["O", 0.3067, 0.7187, 0.866], ["O", 0.4778, 0.5027, 0.6147], ["Si", 0.4917, 0.2633, 0.9433], ["O", 0.5565, 0.2668, 0.7026], ["Si", 0.7614, 0.8878, 0.7559], ["O", 0.6354, 0.3204, 0.964], ["Si", 0.8314, 0.1052, 0.9304], ["O", 0.5586, 0.8019, 0.8381], ["O", 0.6735, 0.8295, 0.9671], ["O", 0.2476, 0.2301, 0.7739], ["O", 0.839, 0.6959, 0.9658], ["O", 0.6287, 0.71, 0.6696], ["Si", 0.9747, 0.1265, 0.826], ["O", 0.0097, 0.5108, 0.6174], ["Ca", 0.2604, 0.8074, 0.6561], ["O", 0.2943, 0.1315, 0.6172], ["Si", 0.1529, 0.5874, 0.8803], ["O", 0.9632, 0.2216, 0.851], ["O", 0.5291, 0.0016, 0.7718], ["O", 0.9632, 0.961, 0.9658], ["Si", 0.3695, 0.9068, 0.7856], ["O", 0.4881, 0.0045, 0.7172], ["Si", 0.0507, 0.1564, 0.7633], ["O", 0.0358, 0.5086, 0.8511], ["O", 0.6741, 0.352, 0.6178], ["Si", 0.5568, 0.0399, 0.65], ["Si", 0.7286, 0.4944, 0.6383], ["O", 0.33, 0.6412, 0.6173], ["O", 0.9505, 0.3363, 0.6624], ["Si", 0.741, 0.5871, 0.8384], ["Si", 0.8854, 0.1588, 0.6535], ["O", 0.0104, 0.987, 0.6156], ["O", 0.7065, 0.6892, 0.9254], ["O", 0.9895, 0.491, 0.9651], ["O", 0.7157, 0.147, 0.6595], ["O", 0.3523, 0.2131, 0.8584], ["O", 0.6989, 0.4852, 0.7382], ["O", 0.3087, 0.6233, 0.8155], ["O", 0.1314, 0.9382, 0.6617], ["O", 0.4304, 0.5977, 0.9204], ["O", 0.359, 0.4906, 0.6628], ["O", 0.5199, 0.8725, 0.6576], ["Si", 0.9902, 0.5685, 0.8247], ["Si", 0.6011, 0.5632, 0.7388], ["O", 0.6706, 0.8532, 0.7847], ["O", 0.1238, 0.1729, 0.8859], ["O", 0.587, 0.4539, 0.8488], ["O", 0.3871, 0.8924, 0.8192], ["Si", 0.4413, 0.3303, 0.8343], ["Si", 0.611, 0.0527, 0.7416], ["O", 0.5109, 0.0024, 0.9665], ["O", 0.4646, 0.1271, 0.9234], ["O", 0.1682, 0.8326, 0.9649]]}, "definitions": "The barrier for holes is the channel's valence edge less the insulator's, and that for electrons is the insulator's conduction edge less the channel's. By our own rule, the glass's valence edge passes over one filled level for every 20 anions, which in oxides usually puts it 0.2 to 0.7 eV under the highest, and with nitrogen can put it further. Its conduction edge passes over up to as many empty levels that are spread over fewer than ten atoms.", "run_times": ["r²SCAN and HSE06 on the channel's crystal (8 atoms): 8 s on 16 vCPUs (Intel Xeon).", "melt, quench and vibrations of the glass with PET-MAD, 6 runs (116 atoms): 1,632 to 4,626 s each on 4 vCPUs (AMD EPYC, Intel Xeon).", "r²SCAN relaxation of the glass in the DFT code, 6 runs (116 atoms): 121 to 606 s each on 16 vCPUs (AMD EPYC, Intel Xeon).", "levels of the glass in the DFT code, once with HSE06 and twice with dielectric-dependent PBE0, 6 runs (116 atoms): 192 to 542 s each on 16 vCPUs (AMD EPYC, Intel Xeon).", "melt and quench of the insulator on the channel with PET-MAD, 10 runs (290 atoms): 1,148 to 2,183 s each on 16 vCPUs (AMD EPYC, Intel Xeon).", "r²SCAN relaxation of the stack in the DFT code, 10 runs (386 atoms): 177 to 336 s each on 16 vCPUs (AMD EPYC, Intel Xeon)."]}